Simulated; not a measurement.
{"formula": "KDyMnSe3", "space_group": "Cmcm", "property": "orbital make-up of the electronic states", "method": {"name": "r²SCAN+rVV10, with Löwdin's projections of the states", "program": "our DFT code", "known_error": "In our tests on 61 crystals, our DFT code and VASP agreed within 0.05 eV on a centre and 1 point on a share nine times in ten, but another choice of orbitals often changes a share by 10 to 60% of itself, and typically moves a centre by 0.1 eV, or by 0.3 for an early metal's d and 0.7 for a metal's p."}, "notes": ["Our DFT code projects the states on free atoms' orbitals, made orthogonal by Löwdin's method, and our own script averages over energy, so counts and shares are approximate.", "A shell's centre is the mean energy of the middle 80% of its filled states, over all its element's atoms, and its marks are the means around their 10% and 90% points. Its count includes its share of the bonds, so a formally empty shell has one too.", "Energies are from the valence-band top, and states are counted down to −12 eV, or −17 for K 3p, Dy 5d and Se 4p. A shell may have gaps between its marks, so its centre is a mean and needn't be a level. Weight in a distant band can pull a mark far out, and the centre too.", "The shares of the highest filled and the lowest empty state are means over any states that are degenerate with them. Those within 0.3 eV can differ, since a flatter band nearby can outweigh that state.", "The rest of the states lies in shells that aren't named, such as most elements' outer s, or in no orbital, as between the atoms. Most metals' empty p shells aren't projected on, so their neighbours' counts and shares take in part of that weight.", "The d shell of Dy is wide enough to take in part of the neighbours' states, so its weight in the filled states can be too high.", "These states are calculated without spin–orbit coupling, which would split Se 4p.", "The remaining notes are on the crystal's structure and ground state.", "Dy is calculated as trivalent, with its 4f electrons held in the core, so their moment and levels are left out. Its PAW file is pslibrary's, regenerated with an added f projector that was set by agreement with VASP.", "Without a U, the gap in r²SCAN+rVV10 of a compound with moments on an open d shell can be several times too narrow.", "r²SCAN+rVV10 can choose the wrong magnetic order, or give one to a crystal that really has none."], "structure": {"cell": {"a": 4.133, "b": 14.423, "c": 10.928}, "sites": [["K", "4c", 0, 0.2555, 0.25], ["Dy", "4a", 0, 0, 0], ["Mn", "4c", 0, 0.5375, 0.25], ["Se", "4c", 0, 0.9346, 0.25], ["Se", "8f", 0, 0.3702, 0.5597]], "relaxed_in": "r²SCAN+rVV10", "starting_structure": "a calculated one from the Alexandria database"}, "values": {"filled_shells": {"K 3p": {"electrons_per_atom": 6.0, "centre_eV": -13.44, "lower_mark_eV": -13.6, "upper_mark_eV": -13.2}, "Dy 5d": {"electrons_per_atom": 1.9, "centre_eV": null, "lower_mark_eV": null, "upper_mark_eV": -0.9}, "Mn 3d": {"electrons_per_atom": 5.4, "centre_eV": -2.53, "lower_mark_eV": -3.7, "upper_mark_eV": -0.6}, "Se 4p": {"electrons_per_atom": 4.9, "centre_eV": -2.06, "lower_mark_eV": -3.7, "upper_mark_eV": -0.5}}, "shares_within_0.3_eV_of_the_valence_band_top_percent": {"Se 4p": 70, "Mn 3d": 24, "Dy 5d": 3, "the rest": 3}, "shares_within_0.3_eV_of_the_conduction_band_bottom_percent": {"Mn 3d": 48, "Dy 5d": 36, "Se 4p": 8, "the rest": 8}, "shares_of_the_highest_filled_state_percent": {"Se 4p": 74, "Mn 3d": 21, "Dy 5d": 2, "the rest": 3}, "shares_of_the_lowest_empty_state_percent": {"Mn 3d": 45, "Dy 5d": 44, "Se 4p": 5, "the rest": 6}}, "ground_state": {"method": "r²SCAN+rVV10", "program": "our DFT code", "energy_above_hull_meV_per_atom": 22, "magnetic_order_without_4f_moments": "antiferromagnetic"}, "notes_on_the_results": {"notes": ["Part of Dy 5d lies far down, among the s bands, which pull its lower mark down to −11.0 eV, and can pull its centre too, which comes out at −3.10 eV, so neither is given as a value.", "The highest energy at which K 3p holds most of the states is −13.36 eV, and the next band begins 0.35 eV above that."]}, "run_times": {"this_property": ["Our DFT code, r²SCAN+rVV10 single point with density of states (24 atoms, 48 k-points, 280-point k-mesh for the density of states, spin-polarised): 90 s on 16 vCPUs (AMD EPYC)."]}}